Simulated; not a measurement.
{"step": "cyclo[C(C)CCHC(CC)CHCH]* → CCHC(CC)CHCHCC*", "covered_by": "O*, 10 in the cell, or 9.8 a nm²", "face": "Ru(0001)", "about": "Part of a network of reactions for the thermal atomic layer deposition of Ru on itself. The slab was cut from the crystal at rev-vdW-DF2's lattice (a = 2.711, c = 4.276 Å), and is 6.4 Å thick, with its lowest 50% of atoms held. In rev-vdW-DF2's tests of this slab with Cl, CO and an adatom, a finer k-mesh than the energies' moved an energy of adsorption by up to 0.01 eV (0.5%), a wider cell (where the site was the same) by 0.01 eV (0.6%), and more held layers by 0.07 eV (3.3%), where the percentages are of those energies' mean size.", "method": "Plane-wave PAW DFT in our DFT code. rev-vdW-DF2 made the structures and vibrations, from starts that learned potentials proposed, and r²SCAN+rVV10, optB88-vdW and RPBE are single points on those structures. optB88-vdW is close kin to rev-vdW-DF2, so their agreement shows little. RPBE has no dispersion, so it binds large fragments too weakly, to the slab and to each other. A star marks what is adsorbed. Energies are electronic, with no zero-point energy unless they say so. PET-MAD ran with D3 dispersion. The slab is Ru64, with its lowest 32 atoms held, in a cell of 1.02 nm² by 25 Å, with a dipole correction. Its k-mesh is 2×2 shifted for structures and 3×3 shifted for energies, which are extrapolated from a Gaussian smearing of 0.2 eV. Each energy had a search for lower electronic states. rev-vdW-DF2's also tested for a magnet, and the other methods have spin only where it found one. In a bond or a structure the slab's atoms are marked (s) and the layer's (l), and z is from the slab's highest atom under the layer alone. Atoms count as bonded within 1.22 times the sum of their covalent radii plus 0.1 Å, and hollows of different stacking aren't told apart. Wavenumbers are with the slab held still, so by the reduced mass the stretch of a bond to one of its atoms is too low, by up to about half where that atom is much the lighter. The layer is held still too, so the stretch of a heavy atom's bond to one of its light atoms can be several times too low. The layer's copies are spectators, and whatever the equation names is added to them. Every structure has that same count, which stay whole on the slab but are arranged anew, and its energy is taken against the layer alone, as its own search arranged it, which needn't be the lowest way. What is added can squeeze the spectators into the rest of a small cell, which can cost more than on a wide face at this coverage. Only a metal atom that is added, bare or in a complex, may bond to spectators, and not if one of its ligands is their like. Any other bond to one counts as another species, and so as another step. Whether such a layer would form, or last at a process's temperature, isn't tested here. Each reactant and product is at its lowest found, in a cell of its own with the whole layer.", "the_layer_alone_in_rev-vdW-DF2": {"copies_by_their_bonds": {"O to 3 Ru": 10}}, "search": "The learned potential PET-MAD began 18 scans and 40 guesses with the bonds half made, tried tops in 64 further arrangements of the spectators, and refined the lowest. DFT tried 3 of its lowest paths, and a lower one may exist. Moves between sites, of the spectators too, are taken to be faster than the step.", "known_errors": ["Against 15 barriers of small molecules on Ru, Rh, Ir and NiAl, derived from measurements (three are those of functionals that match molecular beams, one of them RPBE), the mean absolute error was 0.41 eV (46% of the mean size) in rev-vdW-DF2, 0.50 (55%) in r²SCAN+rVV10, 0.35 (39%) in optB88-vdW and 0.16 (18%) in RPBE. On average rev-vdW-DF2 put the 7 from the gas 0.56 eV (77%) too low, the 5 splittings on the surface 0.29 eV (31%) too low and the 3 recombinations 0.28 eV (22%) too high. In rev-vdW-DF2, 29 differences between them of over 0.2 eV (0.87 on average) were 58% off, and 86% had the right sign. So rev-vdW-DF2 missed our pass mark (0.2 eV and 25%, with differences under 50% off and 85% right in sign). RPBE met it. Trends between faces are barely tested. No measured case had a halogen, a precursor or a large ligand, or was on Mo or a silicide.", "That check is of clean faces. Among spectators only two values were checked, water's binding among O on Ru and CO's barrier to burning among O on Rh (with 0.44 of a layer, against the measured 0.5), and the mean absolute error was 0.18 eV (20% of the mean size) in rev-vdW-DF2, 0.33 (37%) in r²SCAN+rVV10, 0.18 (21%) in optB88-vdW and 0.27 (30%) in RPBE. These are too few for a pass.", "A lower arrangement may exist. A fragment that is no step's reactant has seldom had such a start.", "Of 161 random states and tops on covered faces, a search twice as long from another seed found one lower by over 0.1 eV for 29 (18%), by 1.12 eV at most, and only a higher one for 25. It found one for 1 of the 2 that had none.", "In 14 random cases with no spin in the narrower cells, VASP's r²SCAN+rVV10 gave the saddles' heights over their two ends within 0.008 eV of this program's on average (1.0% of their mean size), and 0.04 eV at worst."], "outcome": "The top is a saddle that was converged on DFT's forces, with a negative curvature along its mode. DFT relaxations from its two sides gave the structures before and after it. Those could stop at 0.05 eV/Å, so either may be a shelf and no true minimum.", "top_above_the_reactants_eV": {"covered": {"rev-vdW-DF2": 1.25, "r²SCAN+rVV10": 1.28, "optB88-vdW": 1.17, "RPBE": 1.25, "range": "0.11 eV, 9% of their mean size (0.11 eV without RPBE)"}, "clean": {"rev-vdW-DF2": 1.07, "r²SCAN+rVV10": 1.14, "optB88-vdW": 0.95, "RPBE": 0.83}}, "top_above_the_products_eV": {"covered": {"rev-vdW-DF2": 0.84, "r²SCAN+rVV10": 0.91, "optB88-vdW": 0.78, "RPBE": 0.95, "range": "0.17 eV, 20% of their mean size (0.13 eV without RPBE)"}, "clean": {"rev-vdW-DF2": 1.17, "r²SCAN+rVV10": 1.32, "optB88-vdW": 1.07, "RPBE": 0.98}}, "reaction_energy_eV": {"covered": {"rev-vdW-DF2": 0.41, "r²SCAN+rVV10": 0.37, "optB88-vdW": 0.39, "RPBE": 0.31, "range": "0.10 eV, 27% of their mean size (0.04 eV without RPBE)", "signs": "agree"}, "clean": {"rev-vdW-DF2": -0.1, "r²SCAN+rVV10": -0.18, "optB88-vdW": -0.12, "RPBE": -0.15}}, "rise_of_the_top_from_the_clean_face_eV": {"rev-vdW-DF2": 3.74, "r²SCAN+rVV10": 3.75, "optB88-vdW": 3.65, "RPBE": 4.12, "range": "0.47 eV, 12% of their mean size (0.10 eV without RPBE)", "signs": "agree"}, "rates": {"about": "By transition-state theory, at kT/h over the highest in free energy of the top and the two sides, with no tunnelling, diffusion or count of equivalent paths. Where two fragments meet, a constant is per site, and is to be multiplied by both coverages. The adsorbate's atoms vibrate harmonically on a rigid slab, with imaginary modes and those under 50 cm⁻¹ raised to that, which understates the entropy of what is loosely bound. They leave out the layer's own vibrations and the entropy of its arrangements.", "°C": [200, 300, 400], "forward": {"rev-vdW-DF2_zero_point_change_to_the_top_eV": -0.09, "rev-vdW-DF2_prefactor_over_the_top_at_300_°C_per_s": "3.7e+13", "log10_rate_constant_per_s": {"rev-vdW-DF2": [1.1, 3.4, 5.0], "r²SCAN+rVV10": [0.8, 3.1, 4.8], "optB88-vdW": [1.9, 4.1, 5.6], "RPBE": [1.0, 3.3, 4.9], "range": [1.1, 1.0, 0.8], "range_without_RPBE": [1.1, 1.0, 0.8]}}, "backward": {"rev-vdW-DF2_zero_point_change_to_the_top_eV": -0.06, "rev-vdW-DF2_prefactor_over_the_top_at_300_°C_per_s": "1.3e+13", "log10_rate_constant_per_s": {"rev-vdW-DF2": [4.8, 6.3, 7.3], "r²SCAN+rVV10": [4.0, 5.6, 6.8], "optB88-vdW": [5.4, 6.8, 7.8], "RPBE": [3.6, 5.3, 6.6], "range": [1.8, 1.5, 1.2], "range_without_RPBE": [1.4, 1.2, 1.0]}}}, "in_rev-vdW-DF2": {"apart": {"cyclo[C(C)CCHC(CC)CHCH]*": "C to 3 Ru (×3); C to 1 Ru (×3)", "CCHC(CC)CHCHCC*": "C to 3 Ru (×3); C to 2 Ru (×2)"}, "along_the_path": {"before": {"eV_against_the_top_on_the_structures_mesh": -1.02, "parting_C6–C7_Å": 1.46, "bonded": "C to 3 Ru (×2); C to 1 Ru (×2); C to 2 Ru"}, "top": {"eV_against_the_top_on_the_structures_mesh": 0.0, "parting_C6–C7_Å": 2.11, "bonded": "C to 3 Ru (×3); C to 1 Ru (×2)"}, "after": {"eV_against_the_top_on_the_structures_mesh": -0.09, "parting_C6–C7_Å": 2.52, "bonded": "C to 3 Ru (×3); C to 1 Ru (×2)"}}, "at_the_top": {"bonds_to_the_slab_Å": {"C1–Ru(s)": [2.02, 2.18, 2.21], "C4–Ru(s)": [2.24], "C6–Ru(s)": [1.99, 2.05, 2.11], "C7–Ru(s)": [2.35], "C8–Ru(s)": [2.02, 2.04, 2.08]}, "own_bonds_Å": {"C1–C2": 1.29, "C2–C3": 1.38, "C3–C4": 1.5, "C4–C6": 1.41, "C7–C8": 1.34, "C7–C9": 1.37, "C3–C11": 1.4, "C9–C11": 1.41}, "bader_charge_e": -0.93, "bader_charges_e": {"C1": -0.31, "C2": -0.18, "C3": 0.09, "C4": -0.08, "C6": -0.39, "C7": -0.13, "C8": -0.31, "C9": 0.07, "C11": 0.04}, "work_function_eV": {"the_layer_alone": 6.38, "with_it": 5.01}, "wavenumbers_cm-1": "324i 137 148 221 236 277 305 340 381 394 409 466 481 506 544 549 589 632 718 728 753 837 863 990 1115 1142 1199 1254 1316 1358 1404 1591 1734 3019 3052 3086", "to_the_nearest_spectators_Å": ["C7–O(l) 2.61", "C6–O(l) 2.68", "C8–O(l) 2.70"], "structure_Å": "C1 0.00 0.00 1.47; C2 0.72 -0.57 2.37; C3 1.46 -1.65 2.81; C4 2.73 -1.92 2.06; H5 3.64 -1.44 2.46; C6 2.80 -3.10 1.31; C7 1.66 -4.59 2.27; C8 1.50 -5.53 1.32; C9 1.17 -4.04 3.43; H10 0.79 -4.75 4.17; C11 0.94 -2.67 3.63; H12 0.18 -2.40 4.37; Ru(s) 1.40 0.68 -0.06; Ru(s) 0.05 -1.49 -0.15; Ru(s) -1.21 0.71 0.01; Ru(s) 2.80 -1.57 -0.15; Ru(s) 4.11 -3.93 0.07; Ru(s) 1.41 -3.91 0.03; Ru(s) 0.08 -6.30 0.08; Ru(s) 2.82 -6.32 0.02; O(l) -0.02 -2.99 1.08; O(l) 5.48 -3.09 1.22; O(l) 4.20 -5.58 1.23"}}, "doubts": ["Some of these results are doubtful; see the notes after them."], "notes_on_the_results": {"doubts": ["In rev-vdW-DF2 1 of 6 starts of CCHC(CC)CHCHCC* didn't stay as they were. The lowest of those became cyclo[C(C)C(C)C(CHC)CHCH]*, 1.44 eV below the given state, which may be short-lived."]}, "run_times": ["a search for a fragment's layers with the learned potential PET-MAD (82 atoms): 707 s on 16 vCPUs (AMD EPYC).", "anneals by molecular dynamics, and relaxations with a learned potential, and not DFT (74 atoms): 107 s on one shared H100.", "relaxations with a learned potential, and not DFT (74 atoms): 1 s on one shared H100.", "rev-vdW-DF2 relaxation of a slab in our DFT code, 4 runs (74 atoms): 36 to 42 s each on 16 vCPUs (AMD EPYC).", "rev-vdW-DF2 single point on a slab in our DFT code, with a search for lower electronic states, 4 runs (74 to 86 atoms): 19 to 340 s each on 16 vCPUs (AMD EPYC).", "a search for a fragment's poses with the learned potential PET-MAD (76 atoms): 590 s on 16 vCPUs (AMD EPYC).", "a search for a step's saddles with the learned potential PET-MAD, 2 runs (76 to 86 atoms): 585 to 1,554 s each on 16 vCPUs (AMD EPYC).", "a search for a fragment's poses among spectators with the learned potential PET-MAD (86 atoms): 222 s on 16 vCPUs (AMD EPYC).", "rev-vdW-DF2 search for a saddle and its ends in our DFT code, with the learned potential PET-MAD choosing the steps (86 atoms): 531 s on 16 vCPUs (AMD EPYC).", "r²SCAN+rVV10 single point on a slab in our DFT code, with a search for lower electronic states, 2 runs (74 to 86 atoms): 116 to 238 s each on 16 vCPUs (AMD EPYC, Intel Xeon).", "optB88-vdW single point on a slab in our DFT code, with a search for lower electronic states, 2 runs (74 to 86 atoms): 38 to 91 s each on 16 vCPUs (AMD EPYC, Intel Xeon).", "RPBE single point on a slab in our DFT code, with a search for lower electronic states, 2 runs (74 to 86 atoms): 33 to 52 s each on 16 vCPUs (AMD EPYC).", "rev-vdW-DF2 force constants of an adsorbate by finite differences in our DFT code, 2 runs (86 atoms): 1,122 to 2,513 s each on 16 vCPUs (Intel Xeon)."]}